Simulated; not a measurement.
{"material": "amorphous Hf₀.₈Si₀.₂O₂ on Si", "family": "amorphous insulators on silicon, germanium and other cubic channels", "design": {"channel": "Si", "host": "Hf", "guest": "Si", "share": 0.2, "nitrogen": 0}, "what": "one periodic stack of amorphous Hf₀.₈Si₀.₂O₂ and Si(001), with two interfaces", "formula": "Hf32O96Si96", "method": "A stack is periodic, with two abrupt interfaces on Si(001), and has no native oxide, interlayer, hydrogen or fixed charge. The insulator has just enough extra anions to take the electrons of the faces' cut bonds. The insulator was melted and quenched between the faces by the learned potential PET-MAD, with every mass set to 25 u, under restraints that keep the channel whole, its back bonds free of anions, the anions apart and the film unpolarised. Then r²SCAN relaxed it for up to about eight steps at one k-point, with the channel's inner planes held, and lined up the two sides by the potentials at their atoms. The insulator's edges are medians over 6 cells of the glass alone, which PET-MAD quenched and r²SCAN relaxed. They are from PBE0 with 1/ε∞ of exact exchange, in one snapshot of PET-MAD's zero-point and 300 K vibrations. The channel's edges are HSE06's at r²SCAN's lattice, with the valence edge raised as spin–orbit coupling raises r²SCAN's. The code is our DFT code, but for the channel's lattice and spin–orbit shift and the glass's ε∞, which are VASP's.", "check_against_measurements": {"summary": "This method failed its check, against internal photoemission from one group on 12 channels and photoemission from seven groups on silicon. Between channels, a change in the insulator's conduction edge over the channel's valence edge was 0.68 eV off (root mean square), where 0.5 was allowed and predicting no change gives 0.70. A change of insulator was 0.69 eV off for electrons, against 0.64, and 0.87 for holes, against 0.92. Without silica, both were about twice as far off as predicting no change. Against internal photoemission, the conduction edges of insulators other than silica lay 0.5 eV too low on silicon, on average, and 0.5 eV too high on germanium. Barriers for holes were 0.7 eV too high on average, and Al₂O₃'s and HfO₂'s on silicon 0.9 to 2.3 eV too high. Nine of the alloy channels weren't compared, SiGe among them. The channel's gap, which the barrier for electrons subtracts, is unchecked, as are the density, the permittivity and the bonds.", "properties": {}}, "caveats": ["The potential feels no long-range field, and it sets where the ions near the interface end up, and so the interface's dipole. Melting eight pairs again in r²SCAN moved their mean barriers by up to 0.7 eV, and the standard errors leave that out.", "A stack has a gap if r²SCAN gives it over 0.3 eV at its one k-point. The others are averaged in, and the mean is unsound if they are the majority.", "By our own rule, a cell is partly crystallised if its cations' strongest Bragg peak is over half a perfect crystal's. Glassy ones have 0.15 to 0.4 of it, and some lie between.", "The hybrid's gaps of these glasses can miss those of real films by about 2 eV either way. Silica's is 9.9 eV against a measured 8.9 (Afanas'ev and Stesmans, 2000)."], "against_photoemission": "This very pair wasn't compared. In the check's Hf₀.₇Si₀.₃O₂ on Si, the insulator's conduction edge over the channel's valence edge is 0.37 eV below the median of 2 series of measurements (whose values span 0.5 eV), and the barrier for holes is 1.20 eV above the median of 2 series of measurements (whose values span 0.6 eV). In the check's Hf₀.₉Si₀.₁O₂ on Si, the insulator's conduction edge over the channel's valence edge is 0.25 eV below one group's measured value, and the barrier for holes is 0.63 eV above one group's measured value. This design may miss by another amount.", "this_stack": {"electron_barrier_ev": 1.639, "hole_barrier_ev": 3.842, "r2scan_gap_at_one_k_point_ev": 1.307}, "mean_of_all_stacks": {"electron_barrier_ev": 1.78, "hole_barrier_ev": 3.702, "percent_with_a_gap": 90.0}, "partly_crystallised": false, "strongest_bragg_peak_of_the_cations": 0.226, "mean_atom_of_the_channel_faces": {"bonds_to_insulator_anions": 2.0, "bonds_to_insulator_cations": 0.0, "bonds_along_the_face": 0.0, "share_with_under_four_bonds": 0.0}, "largest_force_left_ev_angstrom": 0.108, "quench_ps": 13.8, "structure_from_learned_potential": {"lattice_angstrom": [[10.88, 0.0, 0.0], [0.0, 10.88, 0.0], [0.0, 0.0, 32.176]], "sites_fractional": [["Si", 0.982, 0.9647, 0.4263], ["Si", 0.2666, 0.2536, 0.4212], ["Si", 0.969, 0.4763, 0.4184], ["Si", 0.2644, 0.7783, 0.4259], ["Si", 0.484, 0.9747, 0.422], ["Si", 0.759, 0.2719, 0.4217], ["Si", 0.484, 0.4644, 0.4292], ["Si", 0.7632, 0.7725, 0.4155], ["Si", 0.1216, 0.3676, 0.3813], ["Si", 0.3764, 0.1171, 0.38], ["Si", 0.1247, 0.8735, 0.3808], ["Si", 0.3747, 0.6213, 0.3884], ["Si", 0.6198, 0.374, 0.3795], ["Si", 0.8761, 0.1211, 0.3857], ["Si", 0.6217, 0.8784, 0.376], ["Si", 0.8709, 0.6236, 0.3777], ["Si", 0.9979, 0.2432, 0.3394], ["Si", 0.2474, 0.9989, 0.338], ["Si", 0.0006, 0.7485, 0.3378], ["Si", 0.2499, 0.5003, 0.3412], ["Si", 0.4971, 0.2469, 0.3379], ["Si", 0.7523, 0.005, 0.3383], ["Si", 0.4952, 0.7427, 0.3396], ["Si", 0.7447, 0.499, 0.3372], ["Si", 0.125, 0.125, 0.2959], ["Si", 0.375, 0.375, 0.2959], ["Si", 0.125, 0.625, 0.2959], ["Si", 0.375, 0.875, 0.2959], ["Si", 0.625, 0.125, 0.2959], ["Si", 0.875, 0.375, 0.2959], ["Si", 0.625, 0.625, 0.2959], ["Si", 0.875, 0.875, 0.2959], ["Si", 0.0, 0.0, 0.2536], ["Si", 0.25, 0.25, 0.2536], ["Si", 0.0, 0.5, 0.2536], ["Si", 0.25, 0.75, 0.2536], ["Si", 0.5, 0.0, 0.2536], ["Si", 0.75, 0.25, 0.2536], ["Si", 0.5, 0.5, 0.2536], ["Si", 0.75, 0.75, 0.2536], ["Si", 0.125, 0.375, 0.2113], ["Si", 0.375, 0.125, 0.2113], ["Si", 0.125, 0.875, 0.2113], ["Si", 0.375, 0.625, 0.2113], ["Si", 0.625, 0.375, 0.2113], ["Si", 0.875, 0.125, 0.2113], ["Si", 0.625, 0.875, 0.2113], ["Si", 0.875, 0.625, 0.2113], ["Si", 0.0, 0.25, 0.1691], ["Si", 0.25, 0.0, 0.1691], ["Si", 0.0, 0.75, 0.1691], ["Si", 0.25, 0.5, 0.1691], ["Si", 0.5, 0.25, 0.1691], ["Si", 0.75, 0.0, 0.1691], ["Si", 0.5, 0.75, 0.1691], ["Si", 0.75, 0.5, 0.1691], ["Si", 0.125, 0.125, 0.1268], ["Si", 0.375, 0.375, 0.1268], ["Si", 0.125, 0.625, 0.1268], ["Si", 0.375, 0.875, 0.1268], ["Si", 0.625, 0.125, 0.1268], ["Si", 0.875, 0.375, 0.1268], ["Si", 0.625, 0.625, 0.1268], ["Si", 0.875, 0.875, 0.1268], ["Si", 0.0008, 0.9994, 0.0833], ["Si", 0.249, 0.2493, 0.0832], ["Si", 0.0005, 0.4973, 0.0831], ["Si", 0.2502, 0.7503, 0.0838], ["Si", 0.4982, 0.0022, 0.0826], ["Si", 0.7517, 0.2495, 0.0819], ["Si", 0.5049, 0.4967, 0.0847], ["Si", 0.7471, 0.7514, 0.0865], ["Si", 0.1212, 0.3684, 0.0387], ["Si", 0.3732, 0.1268, 0.0387], ["Si", 0.1249, 0.8719, 0.0403], ["Si", 0.3801, 0.6237, 0.044], ["Si", 0.6298, 0.3784, 0.039], ["Si", 0.8769, 0.1229, 0.0387], ["Si", 0.6241, 0.871, 0.0426], ["Si", 0.8678, 0.6254, 0.0453], ["Si", 0.0203, 0.2218, 0.9929], ["Si", 0.2285, 0.0147, 0.997], ["Si", 0.9741, 0.7607, 0.0021], ["Si", 0.2722, 0.4822, 0.0035], ["Si", 0.4843, 0.2736, 0.9976], ["Si", 0.7712, 0.9684, 0.0008], ["Si", 0.5194, 0.7282, 0.9996], ["Si", 0.7348, 0.5291, 0.997], ["O", 0.2, 0.7501, 0.4721], ["O", 0.6306, 0.6614, 0.8152], ["Hf", 0.1065, 0.0349, 0.839], ["Hf", 0.9659, 0.5072, 0.6724], ["O", 0.9409, 0.9931, 0.639], ["O", 0.8165, 0.0673, 0.5083], ["O", 0.5497, 0.0264, 0.4631], ["O", 0.2562, 0.4972, 0.5008], ["Hf", 0.3468, 0.3299, 0.5049], ["O", 0.005, 0.6838, 0.9608], ["O", 0.8637, 0.167, 0.7138], ["O", 0.5131, 0.5542, 0.9007], ["O", 0.0756, 0.6467, 0.6828], ["O", 0.5435, 0.4784, 0.6541], ["O", 0.689, 0.2388, 0.464], ["O", 0.6141, 0.9301, 0.5403], ["O", 0.529, 0.3994, 0.8253], ["O", 0.4983, 0.2439, 0.5215], ["O", 0.9965, 0.9129, 0.8656], ["O", 0.2983, 0.6312, 0.5814], ["Hf", 0.4885, 0.5796, 0.8409], ["O", 0.0636, 0.6271, 0.8774], ["Hf", 0.8384, 0.3172, 0.5916], ["O", 0.6098, 0.7653, 0.6572], ["Hf", 0.386, 0.2695, 0.841], ["O", 0.1568, 0.0927, 0.6184], ["O", 0.4811, 0.7108, 0.5145], ["O", 0.049, 0.6345, 0.5376], ["O", 0.2583, 0.5285, 0.7149], ["O", 0.5133, 0.4623, 0.4797], ["O", 0.5926, 0.1695, 0.6978], ["O", 0.5425, 0.2191, 0.9552], ["Si", 0.2683, 0.7747, 0.6035], ["Si", 0.9186, 0.2407, 0.9005], ["O", 0.9703, 0.2674, 0.9476], ["O", 0.6233, 0.6269, 0.9856], ["O", 0.2041, 0.8778, 0.8144], ["O", 0.3976, 0.8509, 0.6049], ["O", 0.3439, 0.0229, 0.7393], ["O", 0.8789, 0.8705, 0.9883], ["O", 0.041, 0.3591, 0.8042], ["O", 0.3756, 0.8764, 0.4355], ["O", 0.8786, 0.6267, 0.6238], ["O", 0.4601, 0.4536, 0.5668], ["Hf", 0.7896, 0.0653, 0.6665], ["Hf", 0.5769, 0.8757, 0.6], ["O", 0.0379, 0.9732, 0.4753], ["O", 0.0344, 0.9626, 0.5604], ["Hf", 0.2039, 0.6984, 0.8474], ["O", 0.825, 0.288, 0.8019], ["O", 0.651, 0.3891, 0.7426], ["Hf", 0.3107, 0.6674, 0.5192], ["O", 0.7166, 0.2671, 0.5485], ["O", 0.248, 0.2123, 0.4699], ["Hf", 0.9288, 0.5893, 0.9158], ["Si", 0.2206, 0.6612, 0.6951], ["O", 0.814, 0.4946, 0.9565], ["Hf", 0.6191, 0.1008, 0.9165], ["O", 0.3802, 0.7002, 0.8089], ["O", 0.2866, 0.347, 0.7936], ["Hf", 0.98, 0.1167, 0.5179], ["O", 0.8664, 0.7778, 0.5271], ["Hf", 0.6398, 0.1151, 0.508], ["O", 0.1451, 0.6106, 0.7948], ["O", 0.7805, 0.1891, 0.9003], ["O", 0.7208, 0.5712, 0.5196], ["O", 0.7158, 0.4715, 0.591], ["Hf", 0.8323, 0.8518, 0.8601], ["Hf", 0.6584, 0.7551, 0.5148], ["O", 0.7011, 0.945, 0.7076], ["Hf", 0.342, 0.8439, 0.7728], ["O", 0.2331, 0.541, 0.9589], ["O", 0.6852, 0.9705, 0.8602], ["Hf", 0.0533, 0.8152, 0.5193], ["O", 0.7159, 0.6971, 0.7231], ["O", 0.0033, 0.3711, 0.6327], ["Hf", 0.3798, 0.5049, 0.6212], ["Hf", 0.0706, 0.4383, 0.5121], ["O", 0.5472, 0.1582, 0.8513], ["Hf", 0.2618, 0.1685, 0.7658], ["O", 0.1266, 0.1188, 0.9833], ["O", 0.2519, 0.7729, 0.7258], ["O", 0.3056, 0.5393, 0.862], ["O", 0.9322, 0.4415, 0.5538], ["O", 0.2225, 0.8097, 0.5502], ["O", 0.0746, 0.1028, 0.7824], ["Hf", 0.9766, 0.2442, 0.7522], ["O", 0.3095, 0.7956, 0.8919], ["O", 0.6814, 0.7365, 0.4552], ["Si", 0.3805, 0.8764, 0.9265], ["O", 0.3712, 0.3608, 0.4344], ["O", 0.8418, 0.8052, 0.802], ["Hf", 0.7724, 0.6551, 0.7819], ["O", 0.0175, 0.1636, 0.8732], ["O", 0.6672, 0.091, 0.7857], ["O", 0.5086, 0.847, 0.7299], ["O", 0.2745, 0.1249, 0.8294], ["O", 0.7801, 0.479, 0.6764], ["O", 0.2981, 0.674, 0.6505], ["Si", 0.0675, 0.9731, 0.6121], ["Hf", 0.5343, 0.0447, 0.7395], ["Si", 0.6337, 0.81, 0.7056], ["O", 0.0097, 0.2764, 0.4917], ["O", 0.2026, 0.3148, 0.5484], ["O", 0.9137, 0.3836, 0.8772], ["O", 0.9746, 0.2017, 0.5747], ["O", 0.8121, 0.7057, 0.8936], ["O", 0.7094, 0.0053, 0.9572], ["Hf", 0.6959, 0.6028, 0.637], ["O", 0.8756, 0.8606, 0.4323], ["Hf", 0.6477, 0.342, 0.6838], ["O", 0.4641, 0.2031, 0.7724], ["Si", 0.9116, 0.3932, 0.8257], ["O", 0.7592, 0.2443, 0.6426], ["Hf", 0.6133, 0.4204, 0.5346], ["Si", 0.5928, 0.0313, 0.8264], ["Hf", 0.1407, 0.2678, 0.6056], ["O", 0.0227, 0.5285, 0.4614], ["O", 0.9892, 0.4314, 0.7287], ["O", 0.3842, 0.3855, 0.9832], ["O", 0.3463, 0.311, 0.8972], ["Hf", 0.866, 0.6155, 0.5597], ["O", 0.2785, 0.9513, 0.9548], ["O", 0.1504, 0.2623, 0.7294], ["O", 0.1467, 0.8479, 0.623], ["Hf", 0.6342, 0.2848, 0.7904], ["O", 0.6752, 0.7178, 0.5829], ["O", 0.4778, 0.9793, 0.9106], ["O", 0.6619, 0.0097, 0.6256], ["Hf", 0.3574, 0.4795, 0.918], ["O", 0.4906, 0.9528, 0.8025], ["O", 0.4531, 0.7835, 0.9588], ["O", 0.8582, 0.5239, 0.8125], ["O", 0.8568, 0.383, 0.4294], ["Hf", 0.1639, 0.4622, 0.7644], ["O", 0.274, 0.3693, 0.6314]]}, "structure_after_r2scan": {"lattice_angstrom": [[10.88, 0.0, 0.0], [0.0, 10.88, 0.0], [0.0, 0.0, 32.176]], "sites_fractional": [["Si", 0.9816, 0.9669, 0.4259], ["Si", 0.2668, 0.2566, 0.4212], ["Si", 0.9696, 0.478, 0.4185], ["Si", 0.266, 0.7831, 0.4258], ["Si", 0.4856, 0.9779, 0.4224], ["Si", 0.76, 0.2756, 0.4215], ["Si", 0.4836, 0.4681, 0.4286], ["Si", 0.764, 0.7749, 0.4156], ["Si", 0.1213, 0.3694, 0.3816], ["Si", 0.3772, 0.1195, 0.3805], ["Si", 0.1249, 0.8757, 0.3807], ["Si", 0.375, 0.6244, 0.3889], ["Si", 0.6202, 0.3766, 0.3795], ["Si", 0.876, 0.1236, 0.3861], ["Si", 0.6224, 0.8805, 0.3764], ["Si", 0.8713, 0.6251, 0.3784], ["Si", 0.9983, 0.2442, 0.3393], ["Si", 0.2489, 0.0004, 0.3379], ["Si", 0.0008, 0.7491, 0.3378], ["Si", 0.2509, 0.5009, 0.3412], ["Si", 0.4981, 0.2484, 0.3378], ["Si", 0.7531, 0.0059, 0.3383], ["Si", 0.4964, 0.7444, 0.3396], ["Si", 0.7461, 0.5005, 0.3371], ["Si", 0.125, 0.125, 0.2959], ["Si", 0.375, 0.375, 0.2959], ["Si", 0.125, 0.625, 0.2959], ["Si", 0.375, 0.875, 0.2959], ["Si", 0.625, 0.125, 0.2959], ["Si", 0.875, 0.375, 0.2959], ["Si", 0.625, 0.625, 0.2959], ["Si", 0.875, 0.875, 0.2959], ["Si", 0.0, 0.0, 0.2536], ["Si", 0.25, 0.25, 0.2536], ["Si", 0.0, 0.5, 0.2536], ["Si", 0.25, 0.75, 0.2536], ["Si", 0.5, 0.0, 0.2536], ["Si", 0.75, 0.25, 0.2536], ["Si", 0.5, 0.5, 0.2536], ["Si", 0.75, 0.75, 0.2536], ["Si", 0.125, 0.375, 0.2113], ["Si", 0.375, 0.125, 0.2113], ["Si", 0.125, 0.875, 0.2113], ["Si", 0.375, 0.625, 0.2113], ["Si", 0.625, 0.375, 0.2113], ["Si", 0.875, 0.125, 0.2113], ["Si", 0.625, 0.875, 0.2113], ["Si", 0.875, 0.625, 0.2113], ["Si", 0.0, 0.25, 0.1691], ["Si", 0.25, 0.0, 0.1691], ["Si", 0.0, 0.75, 0.1691], ["Si", 0.25, 0.5, 0.1691], ["Si", 0.5, 0.25, 0.1691], ["Si", 0.75, 0.0, 0.1691], ["Si", 0.5, 0.75, 0.1691], ["Si", 0.75, 0.5, 0.1691], ["Si", 0.125, 0.125, 0.1268], ["Si", 0.375, 0.375, 0.1268], ["Si", 0.125, 0.625, 0.1268], ["Si", 0.375, 0.875, 0.1268], ["Si", 0.625, 0.125, 0.1268], ["Si", 0.875, 0.375, 0.1268], ["Si", 0.625, 0.625, 0.1268], ["Si", 0.875, 0.875, 0.1268], ["Si", 0.0015, 0.9994, 0.0837], ["Si", 0.2495, 0.2492, 0.0835], ["Si", 0.0012, 0.4973, 0.0835], ["Si", 0.251, 0.7502, 0.0842], ["Si", 0.4986, 0.0025, 0.083], ["Si", 0.7521, 0.25, 0.0823], ["Si", 0.5055, 0.497, 0.0848], ["Si", 0.7474, 0.7515, 0.0866], ["Si", 0.1222, 0.3692, 0.0389], ["Si", 0.3745, 0.1279, 0.039], ["Si", 0.1277, 0.8732, 0.0409], ["Si", 0.3812, 0.6252, 0.0443], ["Si", 0.6329, 0.3803, 0.0392], ["Si", 0.8776, 0.1241, 0.0393], ["Si", 0.6253, 0.8733, 0.0427], ["Si", 0.8711, 0.6269, 0.0458], ["Si", 0.0231, 0.2216, 0.9944], ["Si", 0.2304, 0.0164, 0.9981], ["Si", 0.9771, 0.7632, 0.0036], ["Si", 0.2738, 0.4832, 0.0042], ["Si", 0.4863, 0.2758, 0.9991], ["Si", 0.7745, 0.9691, 0.0015], ["Si", 0.5222, 0.7293, 0.0007], ["Si", 0.7386, 0.5325, 0.998], ["O", 0.2019, 0.7559, 0.4726], ["O", 0.6386, 0.6747, 0.8192], ["Hf", 0.1138, 0.044, 0.8404], ["Hf", 0.9694, 0.5155, 0.6726], ["O", 0.9466, 0.0003, 0.6395], ["O", 0.818, 0.0772, 0.5099], ["O", 0.5524, 0.0267, 0.464], ["O", 0.2595, 0.5026, 0.5019], ["Hf", 0.348, 0.3335, 0.5045], ["O", 0.0124, 0.6868, 0.9623], ["O", 0.8671, 0.1771, 0.7148], ["O", 0.5184, 0.5616, 0.9019], ["O", 0.0807, 0.6534, 0.6843], ["O", 0.547, 0.4862, 0.6544], ["O", 0.6884, 0.2411, 0.4637], ["O", 0.618, 0.9375, 0.5419], ["O", 0.5349, 0.4095, 0.8257], ["O", 0.4989, 0.2494, 0.5225], ["O", 0.0069, 0.9223, 0.8689], ["O", 0.3011, 0.6387, 0.5813], ["Hf", 0.4946, 0.5892, 0.8426], ["O", 0.0694, 0.6338, 0.8782], ["Hf", 0.8408, 0.324, 0.591], ["O", 0.6202, 0.7733, 0.6594], ["Hf", 0.3927, 0.2785, 0.8418], ["O", 0.1615, 0.1008, 0.6187], ["O", 0.4852, 0.7152, 0.5163], ["O", 0.0517, 0.6422, 0.5376], ["O", 0.2658, 0.5362, 0.7157], ["O", 0.5146, 0.4669, 0.4794], ["O", 0.5924, 0.1806, 0.6986], ["O", 0.5456, 0.2219, 0.9565], ["Si", 0.273, 0.7826, 0.603], ["Si", 0.9227, 0.2468, 0.902], ["O", 0.9738, 0.2714, 0.9492], ["O", 0.6264, 0.6291, 0.9864], ["O", 0.209, 0.8859, 0.8149], ["O", 0.4034, 0.8569, 0.6056], ["O", 0.3485, 0.0321, 0.7411], ["O", 0.8812, 0.8708, 0.9887], ["O", 0.0448, 0.3689, 0.8049], ["O", 0.3767, 0.8806, 0.4367], ["O", 0.8826, 0.6334, 0.6243], ["O", 0.4648, 0.4619, 0.5682], ["Hf", 0.7963, 0.074, 0.6669], ["Hf", 0.5833, 0.8833, 0.601], ["O", 0.0382, 0.9784, 0.4751], ["O", 0.039, 0.9695, 0.5608], ["Hf", 0.2087, 0.7056, 0.8484], ["O", 0.8295, 0.2957, 0.8039], ["O", 0.6583, 0.3945, 0.7431], ["Hf", 0.3143, 0.6732, 0.5188], ["O", 0.7176, 0.2768, 0.5486], ["O", 0.2481, 0.2154, 0.4702], ["Hf", 0.9351, 0.5947, 0.9175], ["Si", 0.2262, 0.6684, 0.6957], ["O", 0.8173, 0.5008, 0.9568], ["Hf", 0.6235, 0.1053, 0.9179], ["O", 0.3873, 0.7093, 0.8095], ["O", 0.2914, 0.3557, 0.7941], ["Hf", 0.9827, 0.1227, 0.5177], ["O", 0.8692, 0.7862, 0.5281], ["Hf", 0.6397, 0.1217, 0.508], ["O", 0.1527, 0.6176, 0.7952], ["O", 0.7848, 0.1948, 0.9013], ["O", 0.7238, 0.5798, 0.5205], ["O", 0.7202, 0.4793, 0.5913], ["Hf", 0.8415, 0.8641, 0.8646], ["Hf", 0.6615, 0.764, 0.5151], ["O", 0.708, 0.9565, 0.7089], ["Hf", 0.3473, 0.8521, 0.7737], ["O", 0.2341, 0.5419, 0.9595], ["O", 0.6912, 0.9785, 0.861], ["Hf", 0.0568, 0.8224, 0.5191], ["O", 0.7228, 0.7127, 0.7283], ["O", 0.0066, 0.3799, 0.6331], ["Hf", 0.3823, 0.5127, 0.6218], ["Hf", 0.0732, 0.4456, 0.5121], ["O", 0.5524, 0.1662, 0.8523], ["Hf", 0.266, 0.1776, 0.7671], ["O", 0.1272, 0.1179, 0.9832], ["O", 0.259, 0.7798, 0.7263], ["O", 0.3119, 0.5481, 0.8633], ["O", 0.9362, 0.449, 0.5545], ["O", 0.2262, 0.8166, 0.5502], ["O", 0.0782, 0.1127, 0.7842], ["Hf", 0.9804, 0.2531, 0.7533], ["O", 0.3146, 0.8009, 0.8927], ["O", 0.6818, 0.7414, 0.4558], ["Si", 0.3852, 0.8798, 0.9279], ["O", 0.371, 0.3642, 0.4351], ["O", 0.8555, 0.8142, 0.807], ["Hf", 0.7806, 0.6687, 0.7861], ["O", 0.0217, 0.171, 0.8742], ["O", 0.6726, 0.0999, 0.7867], ["O", 0.5147, 0.8587, 0.7308], ["O", 0.2794, 0.1349, 0.8309], ["O", 0.7839, 0.4896, 0.6779], ["O", 0.3018, 0.6804, 0.6508], ["Si", 0.0727, 0.9808, 0.6121], ["Hf", 0.539, 0.0545, 0.7403], ["Si", 0.6417, 0.8208, 0.7076], ["O", 0.0107, 0.2838, 0.4929], ["O", 0.2037, 0.3201, 0.5487], ["O", 0.9198, 0.3894, 0.8788], ["O", 0.9764, 0.2078, 0.5751], ["O", 0.8213, 0.7163, 0.8965], ["O", 0.7156, 0.0079, 0.9572], ["Hf", 0.6997, 0.6095, 0.6372], ["O", 0.8764, 0.862, 0.4336], ["Hf", 0.652, 0.3508, 0.684], ["O", 0.4689, 0.2124, 0.7739], ["Si", 0.9165, 0.4006, 0.8275], ["O", 0.7645, 0.2528, 0.6433], ["Hf", 0.6144, 0.4293, 0.5346], ["Si", 0.599, 0.0396, 0.8274], ["Hf", 0.1423, 0.2755, 0.6055], ["O", 0.0245, 0.5328, 0.4614], ["O", 0.9947, 0.4387, 0.7289], ["O", 0.3873, 0.3885, 0.9839], ["O", 0.3547, 0.319, 0.8978], ["Hf", 0.8696, 0.6232, 0.56], ["O", 0.2826, 0.954, 0.956], ["O", 0.1543, 0.2695, 0.7305], ["O", 0.1525, 0.856, 0.6232], ["Hf", 0.6395, 0.2939, 0.7914], ["O", 0.6783, 0.7256, 0.584], ["O", 0.4834, 0.982, 0.9121], ["O", 0.6666, 0.0177, 0.6272], ["Hf", 0.3627, 0.4865, 0.9194], ["O", 0.4962, 0.9617, 0.8037], ["O", 0.4554, 0.7838, 0.9597], ["O", 0.8619, 0.5315, 0.8149], ["O", 0.8574, 0.386, 0.4313], ["Hf", 0.1687, 0.4697, 0.7646], ["O", 0.2758, 0.3776, 0.6313]]}, "definitions": "The barrier for holes is the channel's valence edge less the insulator's, and that for electrons is the insulator's conduction edge less the channel's. By our own rule, the glass's valence edge passes over one filled level for every 20 anions, which in oxides usually puts it 0.2 to 0.7 eV under the highest, and with nitrogen can put it further. Its conduction edge passes over up to as many empty levels that are spread over fewer than ten atoms.", "run_times": ["r²SCAN and HSE06 on the channel's crystal in our DFT code (8 atoms): 26 s on 16 vCPUs (Intel Xeon).", "melt, quench and vibrations of the glass with PET-MAD, 6 runs (105 atoms): 2,193 to 2,435 s each on 4 vCPUs (AMD EPYC).", "r²SCAN relaxation of the glass in our DFT code, 6 runs (105 atoms): 224 to 977 s each on 16 vCPUs (AMD EPYC, Intel Xeon).", "levels of the glass in our DFT code, once with HSE06 and twice with dielectric-dependent PBE0, 6 runs (105 atoms): 405 to 776 s each on 16 vCPUs (AMD EPYC, Intel Xeon).", "melt and quench of the insulator on the channel with PET-MAD, 10 runs (224 atoms): 800 to 1,470 s each on 16 vCPUs (AMD EPYC, Intel Xeon).", "r²SCAN relaxation of the stack in our DFT code, 10 runs (224 atoms): 174 to 347 s each on 16 vCPUs (AMD EPYC, Intel Xeon)."]}